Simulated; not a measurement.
{"step": "Ti(CH3)Cl3* + Al* → Ti(CH3)Cl2* + AlCl*", "face": "γ-TiAl(110)", "about": "Part of a network of reactions for the thermal atomic layer deposition of TiAl on itself. The slab was cut from the crystal at rev-vdW-DF2's lattice (a = 2.808, c = 4.064 Å), and is 8.4 Å thick, with its lowest 57% of atoms held and Al outermost. Its indices are those of the usual four-atom cell, whose a is √2 times that one. In rev-vdW-DF2 it had the lowest surface energy, by only 1 to 3%, of 8 endings of 5 low-index faces that aren't polar, each in its smallest cell, at chemical potentials midway between those of the film's equilibria with its two neighbouring solids. In rev-vdW-DF2's tests of this slab with Cl, CO and an adatom, a finer k-mesh than the energies' moved an energy of adsorption by up to 0.02 eV (1.3%), a wider cell (where the site was the same) by 0.02 eV (1.4%), and more held layers by 0.09 eV (6.0%), where the percentages are of those energies' mean size. The film is taken to be this form of the crystal, though it may grow in another, or be amorphous. The clean slab has no moment in rev-vdW-DF2, but r²SCAN+rVV10 has a magnetic state that is 5 meV an atom lower, which isn't used.", "method": "Plane-wave PAW DFT in our DFT code. rev-vdW-DF2 made the structures and vibrations, from starts that learned potentials proposed, and r²SCAN+rVV10, optB88-vdW and RPBE are single points on those structures. optB88-vdW is close kin to rev-vdW-DF2, so their agreement shows little, and RPBE has no dispersion, so it binds large fragments too weakly. A star marks what is adsorbed. Each fragment is alone in its cell on a clean face, where a film that grows is crowded and rough. Energies are electronic, with no zero-point energy unless they say so. The slab is Al48Ti36, with its lowest 48 atoms held, in a cell of 1.37 nm² by 25 Å, with a dipole correction. Its k-mesh is 2×2 shifted for structures and 3×3 for energies, which are extrapolated from a Gaussian smearing of 0.2 eV. Each energy had a search for lower electronic states. rev-vdW-DF2's also tested for a magnet, and the other methods have spin only where it found one. Wavenumbers are with the slab held still, so by the reduced mass the stretch of a bond to one of its atoms is too low, by up to about half where that atom is much the lighter. Reactants and products are each at their lowest found, and apart, from runs that aren't among those timed here. For a metal complex that any cycle doses, a whole silane, H2, O2, O3 and N2O, that is only among the forms in which it lands from the gas. Atoms count as bonded within 1.22 times the sum of their covalent radii plus 0.1 Å, and hollows of different stacking aren't told apart.", "search": "The learned potential PET-MAD began 18 scans and 40 guesses with the bonds half made, and refined the lowest, which it also tried at 24 other places. Another learned potential climbed from 32 copies of the lowest tops. DFT tried 2 of the lowest paths, and a lower one may exist. Moves between sites and conformers are taken to be faster than the step. One calculator jumped between all these structures, which is the likely cause of any warning on its trajectory's energy.", "known_errors": ["Against 15 barriers of small molecules on Ru, Rh, Ir and NiAl, derived from measurements (three are those of functionals that match molecular beams, one of them RPBE), the mean absolute error was 0.41 eV (46% of the mean size) in rev-vdW-DF2, 0.50 (55%) in r²SCAN+rVV10, 0.35 (39%) in optB88-vdW and 0.16 (18%) in RPBE. On average rev-vdW-DF2 put the 7 from the gas 0.56 eV (77%) too low, the 5 splittings on the surface 0.29 eV (31%) too low and the 3 recombinations 0.28 eV (22%) too high. In rev-vdW-DF2, 29 differences between them of over 0.2 eV (0.87 on average) were 58% off, and 86% had the right sign. So rev-vdW-DF2 missed our pass mark (0.2 eV and 25%, with differences under 50% off and 85% right in sign). RPBE met it. Trends between faces are barely tested. No measured case had a halogen, a precursor or a large ligand, or was on Mo or a silicide.", "In all 26 whole reactions that were checked against tabulated enthalpies (of metal halides, carbonyls and RuO₄), all four methods put the way from the gaseous precursor to the film too far uphill, by a mean 1.6 to 1.9 eV a molecule (47% to 57% of the mean size). Their spread doesn't show this error, and how it's shared among the steps is unknown.", "A random 162 steps were searched again on PET-MAD alone, about three times as hard and from another seed. In rev-vdW-DF2 its top was over 0.1 eV lower (about 14% of a typical barrier) in 24, and that much higher in 11. Only 10 of the lower ones were converged saddles that lead to the products, and those were at most 0.5 eV lower.", "As a test of the program alone, VASP made r²SCAN+rVV10 single points on the same structures for 1099 steps of smaller fragments without spin. Its barriers differed from our DFT code's by a mean 0.004 eV (0.6% of their mean size), and by at most 0.03."], "outcome": "The top is a saddle that was converged on DFT's forces, with a negative curvature along its mode. DFT relaxations from its two sides gave the structures before and after it. Those could stop at 0.05 eV/Å, so either may be a shelf and no true minimum.", "top_above_the_reactants_eV": {"rev-vdW-DF2": 0.23, "r²SCAN+rVV10": 0.25, "optB88-vdW": 0.24, "RPBE": 0.29, "range": "0.06 eV, 24% of their mean size (0.02 eV without RPBE)"}, "reaction_energy_eV": {"rev-vdW-DF2": -0.36, "r²SCAN+rVV10": -0.43, "optB88-vdW": -0.36, "RPBE": -0.62, "range": "0.26 eV, 59% of their mean size (0.07 eV without RPBE)", "signs": "agree"}, "rates": {"about": "By transition-state theory, at kT/h over the highest in free energy of the top and the two sides, with no tunnelling, diffusion or count of equivalent paths. Where two fragments meet, a constant is per site, and is to be multiplied by both coverages. The adsorbate's atoms vibrate harmonically on a rigid slab, with imaginary modes and those under 50 cm⁻¹ raised to that, which understates the entropy of what is loosely bound.", "°C": [200, 300, 400], "forward": {"rev-vdW-DF2_zero_point_change_to_the_top_eV": -0.01, "rev-vdW-DF2_prefactor_over_the_top_at_300_°C_per_s": "3.8e+12", "log10_rate_constant_per_s": {"rev-vdW-DF2": [10.3, 10.7, 11.0], "r²SCAN+rVV10": [10.0, 10.5, 10.8], "optB88-vdW": [10.1, 10.5, 10.9], "RPBE": [9.6, 10.1, 10.5], "range": [0.7, 0.6, 0.5], "range_without_RPBE": [0.3, 0.2, 0.2]}}, "backward": {"rev-vdW-DF2_zero_point_change_to_the_top_eV": 0.0, "rev-vdW-DF2_prefactor_over_the_top_at_300_°C_per_s": "5.8e+11", "log10_rate_constant_per_s": {"rev-vdW-DF2": [5.5, 6.6, 7.4], "r²SCAN+rVV10": [4.5, 5.8, 6.7], "optB88-vdW": [5.4, 6.5, 7.3], "RPBE": [2.1, 3.8, 5.0], "range": [3.4, 2.8, 2.4], "range_without_RPBE": [1.0, 0.8, 0.7]}}}, "in_rev-vdW-DF2": {"apart": {"Ti(CH3)Cl3*": "Ti to 4 Al and 1 Ti; C to 1 Al; Cl to 1 Al (×3)", "Al*": "Al to 4 Al and 1 Ti", "AlCl*": "Al to 4 Al and 1 Ti", "Ti(CH3)Cl2*": "Ti to 4 Al and 1 Ti; C to 1 Al; Cl to 1 Al (×2)"}, "along_the_path": {"before": {"eV_against_the_top_on_the_structures_mesh": -0.2, "parting_Ti1–Cl6_Å": 2.44, "forming_Cl6–Al9_Å": 3.52, "bonded": "Ti to 4 Al and 1 Ti; C to 1 Al; Cl to 1 Al (×3); Al to 2 Al and 2 Ti"}, "top": {"eV_against_the_top_on_the_structures_mesh": 0.0, "parting_Ti1–Cl6_Å": 2.74, "forming_Cl6–Al9_Å": 2.52, "bonded": "Ti to 4 Al and 1 Ti; C to 1 Al; Cl to 1 Al (×3); Al to 4 Al and 1 Ti"}, "after": {"eV_against_the_top_on_the_structures_mesh": -0.62, "parting_Ti1–Cl6_Å": 5.27, "forming_Cl6–Al9_Å": 2.13, "bonded": "Ti to 4 Al and 1 Ti; C to 1 Al; Cl to 1 Al (×2); Al to 4 Al and 1 Ti"}}, "at_the_top": {"bonds_to_the_slab_Å": {"Ti1–Al(s)": [2.74, 2.85, 2.94, 2.94], "Ti1–Ti(s)": [2.75], "C2–Al(s)": [2.17], "Cl6–Al(s)": [2.58], "Cl7–Al(s)": [2.37], "Cl8–Al(s)": [2.4], "Al9–Ti(s)": [2.58], "Al9–Al(s)": [2.63, 2.66, 3.02, 3.08]}, "own_bonds_Å": {"Ti1–C2": 2.3, "C2–H3": 1.1, "C2–H4": 1.1, "C2–H5": 1.11, "Ti1–Cl6": 2.74, "Ti1–Cl7": 2.43, "Ti1–Cl8": 2.42, "Cl6–Al9": 2.52}, "bader_charge_e": -1.77, "bader_charges_e": {"Ti1": 1.18, "C2": -0.7, "H3": 0.03, "H4": 0.02, "H5": -0.01, "Cl6": -0.82, "Cl7": -0.76, "Cl8": -0.76, "Al9": 0.06}, "work_function_eV": {"clean": 4.29, "with_it": 4.38}, "d_band_centre_of_the_bonded_atoms_when_clean_eV": 1.13, "largest_move_of_a_slab_atom_Å": 0.24, "wavenumbers_cm-1": "68i 63 79 88 98 120 150 157 161 172 190 196 230 254 257 281 298 312 399 575 649 1205 1349 1389 2826 2940 3011", "structure_Å": "Ti1 0.00 0.00 1.53; C2 1.57 1.50 2.29; H3 2.66 1.48 2.45; H4 1.21 2.52 2.43; H5 1.19 0.91 3.16; Cl6 1.99 -1.62 2.48; Cl7 -1.60 1.59 2.41; Cl8 -1.46 -1.71 2.43; Al9 4.00 -2.38 1.16; Ti(s) -0.17 -0.03 -1.21; Al(s) -2.14 -1.48 0.15; Al(s) 1.85 -1.44 -0.09; Al(s) -2.18 1.38 0.13; Al(s) 1.94 1.35 0.16; Ti(s) 3.86 -2.85 -1.38; Al(s) 6.22 -1.45 0.09; Al(s) 1.88 -4.26 -0.05; Al(s) 6.07 -4.22 -0.03"}}, "doubts": ["Some of these results are doubtful; see the notes after them."], "notes_on_the_results": {"doubts": ["Ti(CH3)Cl2* has a moment, but r²SCAN+rVV10 would make the whole slab a magnet. So that method ran without spin, and its energy includes rev-vdW-DF2's change with spin, of -0.01 eV.", "Ti(CH3)Cl2* has a moment in RPBE that differs from rev-vdW-DF2's by over 2 μB, so that energy may include the slab's own magnetism."]}, "run_times": ["a search for a fragment's poses with the learned potential PET-MAD (92 atoms): 930 s on 16 vCPUs (AMD EPYC).", "a search for a step's saddles with the learned potential PET-MAD (93 atoms): 668 s on 16 vCPUs (AMD EPYC).", "rev-vdW-DF2 search for a saddle and its ends in our DFT code, with the learned potential PET-MAD choosing the steps (93 atoms): 622 s on 16 vCPUs (AMD EPYC).", "rev-vdW-DF2 relaxation of a slab in our DFT code (84 atoms): 24 s on 16 vCPUs (AMD EPYC).", "rev-vdW-DF2 single point on a slab in our DFT code, with a search for lower electronic states, 3 runs (84 to 93 atoms): 22 to 1,015 s each on 16 vCPUs (AMD EPYC, Intel Xeon).", "r²SCAN+rVV10 single point on a slab in our DFT code, with a search for lower electronic states, 2 runs (84 to 93 atoms): 85 to 205 s each on 16 vCPUs (AMD EPYC).", "optB88-vdW single point on a slab in our DFT code, with a search for lower electronic states, 2 runs (84 to 93 atoms): 35 to 49 s each on 16 vCPUs (AMD EPYC).", "RPBE single point on a slab in our DFT code, with a search for lower electronic states, 2 runs (84 to 93 atoms): 26 to 45 s each on 16 vCPUs (AMD EPYC).", "searches for saddles and their ends with a learned potential, and not DFT (93 atoms): 38 s on one shared H100.", "rev-vdW-DF2 force constants of an adsorbate by finite differences in our DFT code, 2 runs (93 atoms): 1,298 to 1,532 s each on 16 vCPUs (Intel Xeon)."]}